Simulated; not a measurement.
{"formula": "BaAg2GeTe3Se", "space_group": "P1", "property": "band gap", "method": {"name": "HSE06, without phonons or spin–orbit coupling, but for the values that name the coupling", "program": "dft", "known_error": "In our tests on 80 compounds of Cu or Ag, HSE06 missed the measured gap by 0.35 eV on average, and was usually too narrow."}, "notes": ["The change that spin–orbit coupling makes to the gap is from HSE06 made self-consistent with it.", "Coordinates of k are in the reciprocal axes of the conventional cell.", "The remaining notes are on the crystal's structure and ground state.", "The ground state's two gaps alone don't show whether spin–orbit coupling has inverted the bands."], "caution": "Some of these results are doubtful; see the notes after them.", "values": {"band_gap_eV": 0.21, "gap_type": "direct", "valence_top_at": "zone-boundary point k = (0.5, 0.5, −0.5)", "conduction_bottom_at": "zone-boundary point k = (0.5, 0.5, −0.5)", "least_direct_gap_eV": 0.21, "band_gap_with_spin_orbit_eV": 0.26, "least_direct_gap_with_spin_orbit_eV": 0.26}, "structure": {"cell": {"a": 6.825, "b": 6.756, "c": 6.933, "alpha": 111.45, "beta": 115.03, "gamma": 101.36}, "sites": [["Ag", "1a", 0, 0, 0], ["Ag", "1a", 0.3755, 0.3842, 0.0703], ["Ba", "1a", 0.1557, 0.6787, 0.5018], ["Ge", "1a", 0.675, 0.1543, 0.5048], ["Te", "1a", 0.0327, 0.5321, 0.8976], ["Te", "1a", 0.3056, 0.2029, 0.4971], ["Te", "1a", 0.6387, 0.13, 0.1082], ["Se", "1a", 0.7021, 0.8171, 0.5259]], "relaxed_in": "r²SCAN+rVV10", "starting_structure": "a calculated one from the Open Quantum Materials Database"}, "ground_state": {"method": "r²SCAN+rVV10", "program": "dft", "energy_above_hull_meV_per_atom": 30, "band_gap_eV": 0.08, "band_gap_with_spin_orbit_eV": 0.05, "magnetic_order": "none"}, "notes_on_the_results": {"notes": ["In so narrow a gap the coupling may have inverted the bands, which this calculation doesn't check."]}, "run_times": {"this_property": ["HSE06 single point with band energies, 9 runs (8 atoms): from 22 s (3×3×3 k-mesh, bands at 7 k-points) to 43 s (4×4×4 k-mesh, bands at 4 k-points) on 16 vCPUs (AMD EPYC), summing to 4.8 min.", "HSE06 single point, 3 runs (8 atoms): from 12 s (3×3×3 k-mesh) to 27 s (4×4×4 k-mesh) on 16 vCPUs (AMD EPYC), summing to 61 s.", "HSE06+SOC single point with band energies, 4 runs (8 atoms, 48 k-points): from 2.8 min (bands at 2 k-points) to 3.8 min (bands at 15 k-points) on 32 vCPUs (AMD EPYC), summing to 12 min.", "Together these used 8.2 vCPU-hours."]}}